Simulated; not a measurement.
{"formula": "Ti3CoN", "space_group": "Cmcm", "property": "optical response and colour of a metal", "method": {"name": "r²SCAN", "program": "dft", "known_error": "In our tests on 21 metals, its reflectance near 633 nm missed the measured one by 4 percentage points in the median, but by 19 to 28 in copper, TiN and AuAl₂, and in an earlier test by 38 in VN."}, "notes": ["The spectrum is that of independent particles, without local fields or spin–orbit coupling. The free electrons' damping isn't calculated, but taken as 0.1 eV. The transitions between bands are smeared by 0.1 eV, and their lifetimes, which would smooth peaks and dips, are left out.", "A reflectance is a flat surface's at normal incidence, and the colour is that of its mirror reflection in daylight. They and ε are means over polarisations. The film is free-standing and has that mean ε, and the sunlight is AM1.5G. The sphere is far smaller than the wavelength, and a value for a range is a mean over photon energy.", "These are the figures of the magnetic order that is given, and can change much with that order. The plasma energy and colour can be far off if the moments are false.", "The lowest plasmon is taken as the first energy at which ε₁ rises through zero with an ε₂ under 2, or under 5 if that zero is sharp. The strongest peak of energy loss can lie far higher. Over 8 eV ε₁ often grazes zero, so the plasmon can be many eV wide, and another zero could have counted. Its energy hasn't been tested against measurement.", "The remaining notes are on the crystal's structure and ground state.", "r²SCAN can give a metal moments that are too large, or that the real one lacks, and can choose the wrong order."], "caution": "The crystal's structure or ground state is in some doubt; see the notes after the results.", "values": {"unscreened_plasma_energy_of_free_electrons_eV": 2.47, "least_unscreened_plasma_energy_over_polarisations_eV": 1.88, "polarisation_of_plasmon_and_onset": "along a", "lowest_plasmon_eV": 13.96, "interband_onset_eV": null, "reflectance_percent": {"450 nm": 51, "550 nm": 50, "633 nm": 52, "650 nm": 52}, "permittivity_at_633_nm": {"ε1": 3.7, "ε2": 21}, "interband_ε2": {"0.5 eV": 55, "0.75 eV": 43, "1 eV": 36, "1.25 eV": 35, "1.5 eV": 29, "2 eV": 21, "3 eV": 17, "5 eV": 8.7}, "colour_CIELAB": {"L*": 76, "a*": 2, "b*": 0, "C*": 2}, "sunlight_absorbed_by_an_opaque_piece_percent": 44, "daylight_through_a_10_nm_film_percent": 23, "width_of_hyperbolic_range_eV": 0.0, "absorption_of_a_small_sphere_in_water_um2_per_um3": {"400 to 700 nm": 12, "700 to 1350 nm": 4.4}, "mean_interband_ε2_from_800_to_2500_nm": 38}, "structure": {"cell": {"a": 2.988, "b": 10.444, "c": 8.079}, "sites": [["Ti", "4c", 0, 0.0596, 0.25], ["Ti", "8f", 0, 0.3691, 0.0607], ["Co", "4c", 0, 0.7469, 0.25], ["N", "4a", 0, 0, 0]], "relaxed_in": "r²SCAN", "starting_structure": "a calculated one from the Alexandria database"}, "ground_state": {"method": "r²SCAN", "program": "dft", "energy_above_hull_meV_per_atom": 34, "magnetic_order": "antiferromagnetic", "kind_of_order_is_decided_in_this_method": false}, "notes_on_the_results": {"notes": ["The free electrons' plasma energy is 2.47 eV (3.3 along a, 1.9 along b and 2.0 along c). The plasmon is given for light polarised along a, where the crystal conducts best. That polarisation's ε₁ first rises through zero at 0.42 eV, but with an ε₂ of 84 that is too damped to count as a plasmon. The lowest zero that is sharp, or has little loss, is the plasmon at 13.96 eV.", "For light polarised along a, the ε₂ of the transitions between bands is already over 1 at 0.3 eV, the lowest energy that is looked at, so no onset is given. A clear window, in which it stays under 1 just above the plasmon, is looked for only where the plasmon lies under 5 eV.", "At 633 nm, depending on the polarisation, it reflects 52% along a, 53% along b and 51% along c, a contrast of 2 points.", "The absorption of a small sphere of it in water has no strong, clear peak between 0.5 and 5 eV, but rises to 61 μm² per μm³ by 5 eV. The sphere's plasmon needs ε₁ near −3.5 and a small ε₂.", "From 2.72 eV to 3.70 eV, ε₁ is negative for one polarisation and positive for another, and that is the widest of several such stretches. But to count as hyperbolic it has to be larger in size than ε₂ in both, and no such range is 0.05 eV wide. Within that stretch it comes nearest at 2.88 eV, where ε is −2.4 + 18i along a, 3.2 + 20i along b and 2.9 + 17i along c.", "The remaining notes are on the crystal's structure and ground state.", "The magnetic order is undecided, since the lowest states are too close to rank with confidence."]}, "run_times": {"this_property": ["r²SCAN single point with independent-particle optics (10 atoms, 800 k-points, 81 empty bands, k·p interpolation between the k-points, spin-polarised): 79 min on 16 vCPUs (AMD EPYC)."]}}